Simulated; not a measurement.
{"formula": "La2Pd4InSi3", "space_group": "P-4m2", "property": "electric field gradients and quadrupole couplings", "method": {"name": "r²SCAN", "program": "our DFT code", "known_error": "In our tests on 74 crystals, 83 quadrupole couplings of various elements lay typically 10% from the measured ones, and within 25% four times in five, though small ones can be far off."}, "notes": ["The gradients are for atoms at rest. Vzz is the tensor's principal value of largest size. A coupling is the size of eQVzz/h, for the isotope's tabulated quadrupole moment Q (Stone, IAEA, INDC(NDS)-0833, 2021). A site's number counts its element's sites in the structure's order.", "Spin–orbit coupling is left out, which can move the gradients at and beside In. In our tests it moved some heavy elements' by next to nothing, and Bi's in Bi₂Se₃ by over half."], "caution": "Some of these results are doubtful; see the notes after them.", "structure": {"cell": {"a": 4.325, "c": 10.356}, "sites": [["La", "2g", 0, 0.5, 0.2428], ["Pd", "1a", 0, 0, 0], ["Pd", "1b", 0.5, 0.5, 0], ["Pd", "2g", 0, 0.5, 0.6456], ["In", "1c", 0.5, 0.5, 0.5], ["Si", "1d", 0, 0, 0.5], ["Si", "2g", 0, 0.5, 0.8794]], "relaxed_in": "r²SCAN", "starting_structure": "a calculated one from the Alexandria database"}, "values": {"sites": {"La": {"Vzz_1e21_V_per_m2": 6.02, "asymmetry": 0.46, "isotope": "139La", "quadrupole_coupling_size_MHz": 30.0, "highest_NQR_line_MHz": 6.28}, "Pd1": {"Vzz_1e21_V_per_m2": 2.27, "asymmetry": 0.0, "isotope": "105Pd", "quadrupole_coupling_size_MHz": 36.2, "highest_NQR_line_MHz": 10.9}, "Pd2": {"Vzz_1e21_V_per_m2": 2.59, "asymmetry": 0.0, "isotope": "105Pd", "quadrupole_coupling_size_MHz": 41.3, "highest_NQR_line_MHz": 12.4}, "Pd3": {"Vzz_1e21_V_per_m2": 3.31, "asymmetry": 0.35, "isotope": "105Pd", "quadrupole_coupling_size_MHz": 52.9, "highest_NQR_line_MHz": 15.5}, "In": {"Vzz_1e21_V_per_m2": -9.97, "asymmetry": 0.0, "Vzz_axis": "along c", "isotope": "115In", "quadrupole_coupling_size_MHz": 186, "highest_NQR_line_MHz": 31.0}, "Si1": {"Vzz_1e21_V_per_m2": -2.41, "asymmetry": 0.0}, "Si2": {"Vzz_1e21_V_per_m2": -0.34, "asymmetry": 0.14}}}, "ground_state": {"method": "r²SCAN", "program": "our DFT code", "energy_above_hull_meV_per_atom": 38, "magnetic_order": "none"}, "notes_on_the_results": {"notes": ["By Löwdin's projections, In's p orbital along the axis of Vzz holds 0.85 electrons, and the two across it 0.68 each on average. These counts move charge from anions to cations, so they compare only between sites with like neighbours, and to about 0.03 electron. In our tests an imbalance of under 0.2 electron followed the gradient poorly.", "The gradient at Pd1, Pd2 and Pd3 is what is left of large parts that cancel. In our repeats of gradients over 0.3 × 10²¹ V/m² that passed our other checks, our DFT code's and VASP's sizes differed by over a quarter at 3 of 36 sites of Pd and 12 of 55 of Pt.", "At La, Pd1, Pd2, Pd3, Si1 and Si2, a coarser mesh of k-points may change the gradient by up to a quarter, or by 0.04 × 10²¹ V/m² where it is small."]}, "run_times": {"this_property": ["Our DFT code, r²SCAN single point with electric field gradients (10 atoms, 2,000 k-points): 27 s on 16 vCPUs (AMD EPYC).", "Our DFT code, r²SCAN single point with electric field gradients (10 atoms, 968 k-points): 49 s on 4 vCPUs (AMD EPYC).", "Our DFT code, r²SCAN single point (10 atoms, 432 k-points): 33 s on 4 vCPUs (AMD EPYC).", "Together these used 13 vCPU-minutes."]}}